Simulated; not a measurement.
{"step": "AlH2(N(CH3)3)* → AlH(N(CH3)3)* + H*", "face": "RhAl(110)", "about": "Part of a network of reactions for the thermal atomic layer deposition of RhAl on itself. The slab was cut from the crystal at rev-vdW-DF2's lattice (a = 2.990 Å), and is 6.4 Å thick, with its lowest 50% of atoms held and Al and Rh outermost. In rev-vdW-DF2 it had the lowest surface energy of 8 endings of 5 low-index faces that aren't polar, each in its smallest cell, at chemical potentials midway between those of the film's equilibria with its two neighbouring solids. In rev-vdW-DF2's tests of this slab with Cl, CO and an adatom, a finer k-mesh than the energies' moved an energy of adsorption by up to 0.04 eV (2.3%), a wider cell (where the site was the same) by 0.009 eV (0.5%), and more held layers by 0.06 eV (3.7%), where the percentages are of those energies' mean size.", "method": "Plane-wave PAW DFT in our DFT code. rev-vdW-DF2 made the structures and vibrations, from starts that learned potentials proposed, and r²SCAN+rVV10, optB88-vdW and RPBE are single points on those structures. optB88-vdW is close kin to rev-vdW-DF2, so their agreement shows little, and RPBE has no dispersion, so it binds large fragments too weakly. A star marks what is adsorbed. Each fragment is alone in its cell on a clean face, where a film that grows is crowded and rough. Energies are electronic, with no zero-point energy unless they say so. The slab is Al32Rh32, with its lowest 32 atoms held, in a cell of 1.01 nm² by 25 Å, with a dipole correction. Its k-mesh is 2×2 shifted for structures and 3×3 for energies, which are extrapolated from a Gaussian smearing of 0.2 eV. Each energy had a search for lower electronic states. rev-vdW-DF2's also tested for a magnet, and the other methods have spin only where it found one. Wavenumbers are with the slab held still, so by the reduced mass the stretch of a bond to one of its atoms is too low, by up to about half where that atom is much the lighter. Reactants and products are each at their lowest found, and apart, from runs that aren't among those timed here. Atoms count as bonded within 1.22 times the sum of their covalent radii plus 0.1 Å, and hollows of different stacking aren't told apart.", "search": "The learned potential PET-MAD began 18 scans and 40 guesses with the bonds half made, and refined the lowest, which it also tried at 24 other places. Another learned potential climbed from 32 copies of the lowest tops. DFT tried 4 of the lowest paths, and a lower one may exist. Moves between sites and conformers are taken to be faster than the step. One calculator jumped between all these structures, which is the likely cause of any warning on its trajectory's energy.", "known_errors": ["Against 15 barriers of small molecules on Ru, Rh, Ir and NiAl, derived from measurements (three are those of functionals that match molecular beams, one of them RPBE), the mean absolute error was 0.41 eV (46% of the mean size) in rev-vdW-DF2, 0.50 (55%) in r²SCAN+rVV10, 0.35 (39%) in optB88-vdW and 0.16 (18%) in RPBE. On average rev-vdW-DF2 put the 7 from the gas 0.56 eV (77%) too low, the 5 splittings on the surface 0.29 eV (31%) too low and the 3 recombinations 0.28 eV (22%) too high. In rev-vdW-DF2, 29 differences between them of over 0.2 eV (0.87 on average) were 58% off, and 86% had the right sign. So rev-vdW-DF2 missed our pass mark (0.2 eV and 25%, with differences under 50% off and 85% right in sign). RPBE met it. Trends between faces are barely tested. No measured case had a halogen, a precursor or a large ligand, or was on Mo or a silicide.", "In all 26 whole reactions that were checked against tabulated enthalpies (of metal halides, carbonyls and RuO₄), all four methods put the way from the gaseous precursor to the film too far uphill, by a mean 1.6 to 1.9 eV a molecule (47% to 57% of the mean size). Their spread doesn't show this error, and how it's shared among the steps is unknown.", "A random 162 steps were searched again on PET-MAD alone, about three times as hard and from another seed. In rev-vdW-DF2 its top was over 0.1 eV lower (about 14% of a typical barrier) in 24, and that much higher in 11. Only 10 of the lower ones were converged saddles that lead to the products, and those were at most 0.5 eV lower.", "As a test of the program alone, VASP made r²SCAN+rVV10 single points on the same structures for 1099 steps of smaller fragments without spin. Its barriers differed from our DFT code's by a mean 0.004 eV (0.6% of their mean size), and by at most 0.03."], "outcome": "The top is a saddle that was converged on DFT's forces, with a negative curvature along its mode. DFT relaxations from its two sides gave the structures before and after it. Those could stop at 0.05 eV/Å, so either may be a shelf and no true minimum.", "top_above_the_reactants_eV": {"rev-vdW-DF2": 0.07, "r²SCAN+rVV10": 0.08, "optB88-vdW": 0.09, "RPBE": 0.07, "range": "0.02 eV, of values near zero (0.02 eV without RPBE)"}, "reaction_energy_eV": {"rev-vdW-DF2": -0.12, "r²SCAN+rVV10": -0.23, "optB88-vdW": 0.01, "RPBE": -0.09, "range": "0.24 eV, 213% of their mean size (0.24 eV without RPBE)", "signs": "too near zero to tell"}, "rates": {"about": "By transition-state theory, at kT/h over the highest in free energy of the top and the two sides, with no tunnelling, diffusion or count of equivalent paths. Where two fragments meet, a constant is per site, and is to be multiplied by both coverages. The adsorbate's atoms vibrate harmonically on a rigid slab, with imaginary modes and those under 50 cm⁻¹ raised to that, which understates the entropy of what is loosely bound.", "°C": [200, 300, 400], "forward": {"rev-vdW-DF2_zero_point_change_to_the_top_eV": -0.05, "rev-vdW-DF2_prefactor_over_the_top_at_300_°C_per_s": "1.0e+13", "log10_rate_constant_per_s": {"rev-vdW-DF2": [12.7, 12.8, 12.9], "r²SCAN+rVV10": [12.6, 12.7, 12.8], "optB88-vdW": [12.5, 12.6, 12.7], "RPBE": [12.7, 12.8, 12.9], "range": [0.2, 0.2, 0.2], "range_without_RPBE": [0.2, 0.2, 0.2]}}, "backward": {"rev-vdW-DF2_zero_point_change_to_the_top_eV": -0.01, "rev-vdW-DF2_prefactor_over_the_top_at_300_°C_per_s": "9.9e+12", "log10_rate_constant_per_s": {"rev-vdW-DF2": [11.0, 11.4, 11.7], "r²SCAN+rVV10": [9.7, 10.4, 10.8], "optB88-vdW": [12.2, 12.3, 12.5], "RPBE": [11.4, 11.7, 11.9], "range": [2.5, 1.9, 1.7], "range_without_RPBE": [2.5, 1.9, 1.7]}}}, "in_rev-vdW-DF2": {"apart": {"AlH2(N(CH3)3)*": "Al to 2 Al and 2 Rh; H to 1 Rh", "AlH(N(CH3)3)*": "Al to 2 Al and 2 Rh; H to 1 Rh", "H*": "H to 1 Al and 2 Rh"}, "along_the_path": {"before": {"eV_against_the_top_on_the_structures_mesh": -0.08, "parting_Al1–H15_Å": 1.96, "bonded": "Al to 2 Al and 2 Rh; H to 1 Rh"}, "top": {"eV_against_the_top_on_the_structures_mesh": 0.0, "parting_Al1–H15_Å": 2.63, "bonded": "Al to 2 Al and 2 Rh; H to 1 Rh"}, "after": {"eV_against_the_top_on_the_structures_mesh": -0.06, "parting_Al1–H15_Å": 3.19, "bonded": "Al to 2 Al and 2 Rh; H to 2 Rh"}}, "at_the_top": {"bonds_to_the_slab_Å": {"Al1–Rh(s)": [2.48, 2.53], "Al1–Al(s)": [2.89, 3.06], "H15–Rh(s)": [1.66]}, "own_bonds_Å": {"Al1–N6": 2.1, "C2–N6": 1.49, "N6–C7": 1.48, "N6–C11": 1.49, "Al1–H16": 1.62}, "bader_charge_e": 0.92, "bader_charges_e": {"Al1": 1.93, "C2": 0.28, "N6": -1.13, "C7": 0.27, "C11": 0.28}, "work_function_eV": {"clean": 5.05, "with_it": 3.52}, "d_band_centre_of_the_bonded_atoms_when_clean_eV": -1.61, "largest_move_of_a_slab_atom_Å": 0.18, "wavenumbers_cm-1": "340i 37 52 60 122 130 169 226 254 257 283 291 318 353 414 416 491 509 700 803 977 981 1030 1080 1083 1211 1219 1229 1385 1387 1423 1423 1430 1439 1451 1452 1464 1661 1748 2907 2925 2929 2987 3008 3011 3016 3043 3048", "structure_Å": "Al1 0.00 0.00 1.95; C2 0.14 -1.59 4.36; H3 -0.19 -2.46 3.77; H4 -0.74 -0.97 4.60; H5 0.62 -1.94 5.29; N6 1.09 -0.79 3.55; C7 2.27 -1.63 3.24; H8 2.76 -1.96 4.18; H9 3.00 -1.06 2.64; H10 1.96 -2.52 2.66; C11 1.54 0.39 4.33; H12 2.04 0.06 5.26; H13 2.24 0.98 3.72; H14 0.67 1.01 4.58; H15 -1.71 -1.89 1.28; H16 -1.07 0.67 2.96; Al(s) 1.84 -1.36 -0.09; Al(s) -1.71 1.15 -0.07; Rh(s) 0.90 1.06 -0.10; Rh(s) -0.80 -1.39 -0.01"}}, "run_times": ["a search for a fragment's poses with the learned potential PET-MAD (80 atoms): 423 s on 16 vCPUs (AMD EPYC).", "a search for a step's saddles with the learned potential PET-MAD (80 atoms): 314 s on 16 vCPUs (AMD EPYC).", "rev-vdW-DF2 search for a saddle and its ends in our DFT code, with the learned potential PET-MAD choosing the steps, 2 runs (80 atoms): 212 to 396 s each on 16 vCPUs (AMD EPYC).", "rev-vdW-DF2 relaxation of a slab in our DFT code (64 atoms): 21 s on 16 vCPUs (AMD EPYC).", "rev-vdW-DF2 single point on a slab in our DFT code, with a search for lower electronic states, 3 runs (64 to 80 atoms): 12 to 159 s each on 16 vCPUs (AMD EPYC).", "r²SCAN+rVV10 single point on a slab in our DFT code, with a search for lower electronic states, 2 runs (64 to 80 atoms): 72 to 78 s each on 16 vCPUs (AMD EPYC).", "optB88-vdW single point on a slab in our DFT code, with a search for lower electronic states, 2 runs (64 to 80 atoms): 21 to 38 s each on 16 vCPUs (AMD EPYC).", "RPBE single point on a slab in our DFT code, with a search for lower electronic states, 2 runs (64 to 80 atoms): 18 to 23 s each on 16 vCPUs (AMD EPYC).", "searches for saddles and their ends with a learned potential, and not DFT (80 atoms): 23 s on one shared H100.", "rev-vdW-DF2 force constants of an adsorbate by finite differences in our DFT code, 3 runs (80 atoms): 246 to 300 s each on 16 vCPUs (AMD EPYC)."]}